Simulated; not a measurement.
{"formula": "C6H16I4N2Pb", "space_group": "P2_1/c", "property": "phonon spectrum", "method": {"name": "harmonic phonons by finite displacements in r²SCAN+rVV10", "program": "Our DFT code for the forces and phonopy 4.13 for the interpolation, with our own scripts for the force constants and sums", "known_error": "In our tests of r²SCAN, 11 of 136 crystals with a measured structure had an imaginary mode, and in 7 crystals whose lowest mode was at 20i to 73i cm⁻¹, VASP's lay within 9 cm⁻¹ of it."}, "notes": ["The LO–TO splitting is from Born charges and ε∞ found by perturbation theory in our DFT code with r²SCAN.", "The optical frequencies at Γ are without the shift of the longitudinal modes.", "The zone's boundary is listed only where a wave doubles the cell.", "A negative frequency is an imaginary one.", "Wavevectors q are in the reciprocal axes of the conventional cell.", "The vibrations are calculated without spin–orbit coupling, which can shift them with such heavy atoms.", "The remaining notes are on the crystal's structure and ground state.", "Without spin–orbit coupling, the gap in r²SCAN+rVV10 of a halide of Tl or Pb is typically about 10% too narrow.", "With spin–orbit coupling a gap in r²SCAN+rVV10 is usually too narrow, so it needn't be nearer the real one than the gap without."], "caution": "Some of these results are doubtful; see the notes after them.", "structure": {"cell": {"a": 11.806, "b": 8.945, "c": 8.602, "beta": 109.72}, "sites": [["N", "4e", 0.2418, 0.0369, 0.6758], ["H", "4e", 0.1811, 0.531, 0.0906], ["H", "4e", 0.2182, 0.4565, 0.2809], ["H", "4e", 0.235, 0.1442, 0.6276], ["H", "4e", 0.3014, 0.7476, 0.7065], ["H", "4e", 0.3303, 0.6138, 0.9695], ["H", "4e", 0.4298, 0.0538, 0.8052], ["H", "4e", 0.4899, 0.5865, 0.0904], ["H", "4e", 0.4606, 0.7266, 0.3285], ["Pb", "2a", 0, 0, 0], ["C", "4e", 0.3657, 0.5196, 0.2193], ["C", "4e", 0.3817, 0.6846, 0.2325], ["C", "4e", 0.3989, 0.6015, 0.0898], ["I", "4e", 0.0525, 0.6946, 0.8339], ["I", "4e", 0.2779, 0.0854, 0.0983]], "relaxed_in": "r²SCAN+rVV10", "starting_structure": "a measured one from the Crystallography Open Database"}, "values": {"has_imaginary_modes": null, "highest_frequency_cm-1": 3266, "optical_frequencies_at_gamma_cm-1": [-16, 22, 22, 27, 27, 31, 32, 34, 36, 37, 39, 39, 42, 46, 52, 53, 57, 59, 60, 65, 66, 67, 72, 74, 76, 81, 82, 83, 83, 88, 89, 90, 92, 94, 104, 104, 105, 109, 115, 119, 122, 123, 125, 150, 154, 155, 155, 157, 158, 161, 161, 319, 319, 321, 322, 387, 388, 388, 388, 399, 399, 401, 402, 758, 761, 768, 773, 805, 805, 808, 809, 824, 829, 834, 836, 917, 917, 918, 918, 948, 951, 951, 952, 1022, 1024, 1026, 1026, 1036, 1042, 1047, 1048, 1066, 1068, 1073, 1076, 1112, 1113, 1118, 1122, 1177, 1177, 1177, 1178, 1186, 1188, 1198, 1199, 1214, 1217, 1218, 1218, 1245, 1249, 1250, 1252, 1402, 1402, 1405, 1405, 1440, 1440, 1450, 1452, 1473, 1476, 1484, 1484, 1498, 1499, 1503, 1504, 1593, 1593, 1596, 1598, 1625, 1626, 1630, 1631, 3110, 3110, 3114, 3117, 3117, 3118, 3118, 3118, 3124, 3124, 3125, 3125, 3168, 3168, 3169, 3169, 3202, 3203, 3209, 3210, 3212, 3212, 3213, 3213, 3220, 3220, 3223, 3223, 3251, 3252, 3255, 3255], "highest_longitudinal_frequency_at_gamma_cm-1": 3266, "frequencies_at_zone_boundary_cm-1": {"q = (1/2, 0, 1/2)": [-9, -9, 16, 16, 23, 23, 24, 24, 34, 34, 37, 37, 41, 41, 42, 42, 50, 50, 56, 56, 58, 58, 65, 65, 73, 73, 78, 78, 83, 83, 86, 86, 86, 86, 92, 92, 103, 103, 104, 104, 111, 111, 122, 122, 125, 125, 153, 153, 157, 157, 162, 162, 163, 163, 320, 320, 321, 321, 388, 388, 390, 390, 400, 400, 401, 401, 759, 759, 771, 771, 806, 806, 807, 807, 825, 825, 837, 837, 918, 918, 918, 918, 950, 950, 951, 951, 1024, 1024, 1028, 1028, 1038, 1038, 1047, 1047, 1070, 1070, 1074, 1074, 1113, 1113, 1120, 1120, 1177, 1177, 1178, 1178, 1188, 1188, 1198, 1198, 1216, 1216, 1218, 1218, 1246, 1246, 1252, 1252, 1403, 1403, 1404, 1404, 1444, 1444, 1446, 1446, 1478, 1478, 1479, 1479, 1500, 1500, 1502, 1502, 1594, 1594, 1595, 1595, 1628, 1628, 1629, 1629, 3112, 3112, 3114, 3114, 3117, 3117, 3118, 3118, 3124, 3124, 3125, 3125, 3168, 3168, 3169, 3169, 3206, 3206, 3210, 3210, 3212, 3212, 3213, 3213, 3220, 3220, 3223, 3223, 3252, 3252, 3256, 3256], "q = (1/2, 0, 0)": [-7, 6, 8, 18, 24, 25, 26, 28, 29, 31, 34, 35, 38, 39, 41, 41, 49, 50, 51, 53, 59, 60, 64, 64, 68, 74, 75, 76, 77, 79, 82, 87, 89, 90, 92, 93, 102, 102, 106, 109, 110, 115, 119, 122, 123, 126, 150, 153, 155, 155, 157, 160, 161, 163, 319, 319, 321, 322, 387, 387, 388, 388, 399, 400, 401, 401, 759, 760, 769, 773, 805, 805, 808, 809, 824, 828, 834, 837, 917, 917, 918, 918, 948, 951, 951, 951, 1023, 1024, 1025, 1026, 1036, 1042, 1048, 1048, 1066, 1068, 1073, 1076, 1112, 1113, 1118, 1122, 1176, 1177, 1177, 1178, 1186, 1188, 1198, 1199, 1214, 1217, 1218, 1220, 1245, 1248, 1250, 1252, 1402, 1403, 1405, 1406, 1440, 1440, 1450, 1452, 1474, 1475, 1484, 1486, 1496, 1500, 1502, 1505, 1593, 1593, 1597, 1598, 1625, 1626, 1630, 1631, 3110, 3112, 3115, 3116, 3117, 3117, 3118, 3118, 3124, 3124, 3125, 3125, 3168, 3168, 3169, 3169, 3202, 3203, 3208, 3212, 3212, 3212, 3213, 3213, 3220, 3220, 3223, 3223, 3251, 3252, 3256, 3258], "q = (0, 0, 1/2)": [10, 10, 15, 15, 20, 20, 28, 28, 34, 34, 36, 36, 41, 41, 44, 44, 50, 50, 52, 52, 59, 59, 65, 65, 73, 73, 80, 80, 81, 81, 84, 84, 86, 86, 93, 93, 98, 98, 109, 109, 111, 111, 124, 124, 124, 124, 154, 154, 158, 158, 158, 158, 164, 164, 320, 320, 321, 321, 388, 388, 389, 389, 400, 400, 401, 401, 760, 760, 771, 771, 806, 806, 807, 807, 825, 825, 837, 837, 918, 918, 918, 918, 950, 950, 951, 951, 1024, 1024, 1028, 1028, 1038, 1038, 1046, 1046, 1070, 1070, 1074, 1074, 1113, 1113, 1120, 1120, 1177, 1177, 1178, 1178, 1188, 1188, 1198, 1198, 1216, 1216, 1218, 1218, 1246, 1246, 1252, 1252, 1403, 1403, 1404, 1404, 1444, 1444, 1446, 1446, 1476, 1476, 1480, 1480, 1500, 1500, 1503, 1503, 1594, 1594, 1595, 1595, 1628, 1628, 1629, 1629, 3112, 3112, 3114, 3114, 3117, 3117, 3118, 3118, 3124, 3124, 3125, 3125, 3168, 3168, 3169, 3169, 3207, 3207, 3209, 3209, 3212, 3212, 3213, 3213, 3220, 3220, 3223, 3223, 3252, 3252, 3258, 3258], "q = (1/2, 1/2, 1/2)": [14, 14, 23, 23, 25, 25, 30, 30, 34, 34, 34, 34, 38, 38, 42, 42, 50, 50, 55, 55, 57, 57, 62, 62, 75, 75, 79, 79, 82, 82, 82, 82, 86, 86, 91, 91, 101, 101, 104, 104, 112, 112, 119, 119, 121, 121, 153, 153, 154, 154, 163, 163, 166, 166, 320, 320, 321, 321, 388, 388, 389, 389, 399, 399, 401, 401, 759, 759, 771, 771, 807, 807, 807, 807, 828, 828, 835, 835, 918, 918, 918, 918, 950, 950, 952, 952, 1025, 1025, 1028, 1028, 1040, 1040, 1044, 1044, 1070, 1070, 1073, 1073, 1116, 1116, 1117, 1117, 1177, 1177, 1178, 1178, 1188, 1188, 1198, 1198, 1217, 1217, 1217, 1217, 1249, 1249, 1250, 1250, 1404, 1404, 1404, 1404, 1445, 1445, 1445, 1445, 1478, 1478, 1478, 1478, 1501, 1501, 1502, 1502, 1594, 1594, 1595, 1595, 1628, 1628, 1629, 1629, 3116, 3116, 3116, 3116, 3118, 3118, 3118, 3118, 3124, 3124, 3125, 3125, 3168, 3168, 3169, 3169, 3206, 3206, 3209, 3209, 3212, 3212, 3213, 3213, 3220, 3220, 3223, 3223, 3252, 3252, 3257, 3257], "q = (1/2, 1/2, 0)": [15, 15, 26, 26, 29, 29, 35, 35, 38, 38, 40, 40, 44, 44, 46, 46, 51, 51, 55, 55, 57, 57, 66, 66, 72, 72, 78, 78, 82, 82, 84, 84, 87, 87, 92, 92, 98, 98, 109, 109, 110, 110, 116, 116, 124, 124, 152, 152, 156, 156, 161, 161, 164, 164, 320, 320, 322, 322, 386, 386, 388, 388, 399, 399, 401, 401, 759, 759, 771, 771, 806, 806, 808, 808, 830, 830, 832, 832, 917, 917, 918, 918, 950, 950, 952, 952, 1023, 1023, 1026, 1026, 1038, 1038, 1049, 1049, 1066, 1066, 1075, 1075, 1115, 1115, 1118, 1118, 1176, 1176, 1178, 1178, 1187, 1187, 1199, 1199, 1216, 1216, 1218, 1218, 1247, 1247, 1250, 1250, 1403, 1403, 1405, 1405, 1440, 1440, 1451, 1451, 1474, 1474, 1482, 1482, 1500, 1500, 1504, 1504, 1594, 1594, 1596, 1596, 1625, 1625, 1631, 1631, 3112, 3112, 3117, 3117, 3118, 3118, 3123, 3123, 3124, 3124, 3125, 3125, 3168, 3168, 3169, 3169, 3203, 3203, 3210, 3210, 3212, 3212, 3213, 3213, 3220, 3220, 3223, 3223, 3252, 3252, 3256, 3256], "q = (0, 1/2, 0)": [17, 17, 20, 20, 26, 26, 34, 34, 36, 36, 42, 42, 44, 44, 47, 47, 51, 51, 55, 55, 61, 61, 66, 66, 74, 74, 78, 78, 82, 82, 83, 83, 85, 85, 93, 93, 102, 102, 105, 105, 111, 111, 116, 116, 124, 124, 152, 152, 157, 157, 161, 161, 164, 164, 320, 320, 322, 322, 386, 386, 388, 388, 400, 400, 401, 401, 759, 759, 771, 771, 806, 806, 808, 808, 830, 830, 832, 832, 917, 917, 918, 918, 950, 950, 952, 952, 1023, 1023, 1027, 1027, 1038, 1038, 1049, 1049, 1066, 1066, 1075, 1075, 1115, 1115, 1118, 1118, 1176, 1176, 1178, 1178, 1187, 1187, 1198, 1198, 1216, 1216, 1218, 1218, 1247, 1247, 1250, 1250, 1403, 1403, 1405, 1405, 1440, 1440, 1451, 1451, 1475, 1475, 1482, 1482, 1501, 1501, 1503, 1503, 1594, 1594, 1596, 1596, 1625, 1625, 1631, 1631, 3112, 3112, 3117, 3117, 3118, 3118, 3124, 3124, 3125, 3125, 3126, 3126, 3168, 3168, 3169, 3169, 3203, 3203, 3209, 3209, 3212, 3212, 3213, 3213, 3220, 3220, 3223, 3223, 3253, 3253, 3256, 3256], "q = (0, 1/2, 1/2)": [17, 17, 18, 18, 25, 25, 31, 31, 36, 36, 37, 37, 39, 39, 47, 47, 47, 47, 50, 50, 59, 59, 62, 62, 72, 72, 80, 80, 81, 81, 83, 83, 84, 84, 92, 92, 99, 99, 107, 107, 110, 110, 120, 120, 121, 121, 153, 153, 155, 155, 164, 164, 165, 165, 320, 320, 321, 321, 388, 388, 389, 389, 400, 400, 400, 400, 760, 760, 770, 770, 807, 807, 807, 807, 828, 828, 835, 835, 918, 918, 918, 918, 950, 950, 952, 952, 1024, 1024, 1028, 1028, 1040, 1040, 1044, 1044, 1070, 1070, 1073, 1073, 1116, 1116, 1117, 1117, 1177, 1177, 1178, 1178, 1188, 1188, 1198, 1198, 1217, 1217, 1217, 1217, 1249, 1249, 1250, 1250, 1404, 1404, 1404, 1404, 1445, 1445, 1445, 1445, 1476, 1476, 1480, 1480, 1500, 1500, 1503, 1503, 1594, 1594, 1595, 1595, 1628, 1628, 1629, 1629, 3115, 3115, 3117, 3117, 3118, 3118, 3118, 3118, 3124, 3124, 3125, 3125, 3168, 3168, 3169, 3169, 3207, 3207, 3208, 3208, 3212, 3212, 3213, 3213, 3220, 3220, 3223, 3223, 3252, 3252, 3258, 3258]}, "dispersion_cm-1": {"(ζ, 0, 0)": {"ζ = 0": [-16, 0, 0, 0, 22, 22, 27, 27, 31, 32, 34, 36, 37, 39, 39, 42, 46, 52, 53, "…", 3223, 3251, 3252, 3255, 3258], "ζ = 1/4*": [-13, 4, 5, 18, 20, 23, 26, 29, 30, 32, 34, 35, 37, 38, 39, "…", 3223, 3251, 3252, 3256, 3258], "ζ = 1/2": [-7, 6, 8, 18, 24, 25, 26, 27, 29, 31, 34, 35, 38, 39, 41, "…", 3223, 3251, 3253, 3256, 3257]}, "(0, ζ, 0)": {"ζ = 0": [-16, 0, 0, 0, 22, 22, 27, 28, 31, 33, 34, 37, 37, 39, 41, 42, 46, "…", 3223, 3251, 3255, 3255, 3257], "ζ = 1/4*": [6, 8, 13, 23, 24, 27, 27, 33, 33, 34, 37, 40, 40, 42, 43, "…", 3223, 3251, 3254, 3255, 3257], "ζ = 1/2": [17, 17, 20, 20, 26, 26, 34, 34, 36, 36, 42, 42, 44, 44, 47, 47, 51, 51, 55, 55, 61, 61, 66, 66, 74, 74, 78, 78, 82, 82, "…", 3213, 3213, 3220, 3220, 3223, 3223, 3253, 3253, 3256, 3256]}, "(0, 0, ζ)": {"ζ = 0": [-16, 0, 0, 0, 22, 22, 27, 27, 31, 32, 34, 36, 37, 39, 39, 42, 46, 52, "…", 3223, 3251, 3252, 3255, 3266], "ζ = 1/4*": [-15, 12, 13, 20, 21, 23, 24, 27, 28, 33, 34, 37, 39, 40, 41, "…", 3223, 3251, 3254, 3254, 3264], "ζ = 1/2": [10, 10, 15, 15, 20, 20, 28, 28, 35, 35, 36, 36, 41, 41, 44, 44, 50, 50, 51, 51, 59, 59, 65, 65, 73, 73, 80, 80, 81, 81, "…", 3213, 3213, 3220, 3220, 3223, 3223, 3252, 3252, 3258, 3258]}}, "density_of_states": {"bin_width_cm-1": 200, "percent_of_modes": [31, 5, 1, 2, 9, 14, 5, 11, 2, 0, 0, 0, 0, 0, 0, 9, 9], "percent_imaginary": 0.3}, "mean_frequency_cm-1": null, "zero_point_energy_meV_per_atom": null, "vibrational_entropy_J_per_K_mol_atoms": null, "isochoric_heat_capacity_J_per_K_mol_atoms": null}, "ground_state": {"method": "r²SCAN+rVV10", "program": "our DFT code", "energy_above_hull_meV_per_atom": 134, "magnetic_order": "none"}, "notes_on_the_results": {"notes": ["The force constants are from frozen waves at 8 distinct wavevectors, on a superlattice that is at least 17 Å across. One more wave was calculated, where the interpolation was imaginary. One further wave was calculated apart, and the interpolation doesn't use it.", "It isn't settled whether any mode is imaginary. The lowest calculated mode is 18i cm⁻¹ at q = (1/3, 0, 1/3). That mode's stiffness is within the calculation's noise of zero. It has 45% of its kinetic energy on I, 32% on C and 11% on H. H moves furthest.", "The sums over the modes don't count as values, since they need every mode to be real, which is in doubt. With every imaginary mode, which is 0.3% of all, taken as a real one of the same size, the sums over the zone give a mean frequency of 1150 cm⁻¹, a zero-point energy of 213.9 meV per atom, and at 298 K an entropy of 18.1 and a heat capacity of 10.5 J/(K·mol of atoms). The lowest gap in the spectrum runs from 127 to 150 cm⁻¹.", "The dispersion's lines are in the reciprocal axes of the conventional cell, and run from Γ up to the wave that doubles the primitive cell. A point with * is interpolated, which is least sure for the lowest branches, and can make a real mode imaginary. At ζ = 0 the longitudinal modes have their shift for that direction. Here the interpolation may well make the lowest modes too soft. Only the lowest and the highest modes are listed, and … stands for the rest.", "The remaining notes are on the crystal's structure and ground state.", "The ground state's band edges weren't searched for again with spin–orbit coupling, so its gap with that may be too wide."]}, "run_times": {"this_property": ["Our DFT code, r²SCAN+rVV10 single point, 581 runs: from 19 s (58 atoms, 32 k-points) to 4.2 min (174 atoms, 12 k-points) on 16 vCPUs, summing to 11 h.", "Our DFT code, r²SCAN DFPT permittivity and Born charges with their ground state (58 atoms, 24 k-points, further k-points of its own for the field's response): 3.5 min on 16 vCPUs (Intel Xeon).", "phonopy, phonon spectrum and thermal properties from given force constants (58 atoms): 26 s on 4 vCPUs (AMD EPYC).", "phonopy, phonon density of states from given force constants (58 atoms): 9 s on 4 vCPUs (AMD EPYC).", "phonopy, phonon dispersion from given force constants (58 atoms): 3 s on 4 vCPUs (AMD EPYC).", "Together these used 184 vCPU-hours."]}}